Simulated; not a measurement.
{"formula": "BaAl4O7", "space_group": "Pmn2_1", "property": "point defect", "of": {"defect": "Mg on Al's site", "site": ["Al", "4b", 0.2495, 0.1781, 0.4708]}, "method": {"name": "r²SCAN supercell at one k-point, searched from several starting structures in PBEsol, corrected for its size, and set against HSE06's band edges", "program": "VASP 6.6.1, with our DFT code for the band edges and the permittivity, and pydefect 0.10.1 for the correction", "known_error": "Twenty-four acceptors' levels were 0.26 eV from measured ones on average, and mostly too deep; formation energies were 0.5 eV off for Schottky and Frenkel pairs, nearly all in halides, and a like calculation of neutral oxygen vacancies was 0.8 eV off."}, "notes": ["Charges from +1 to −1 were calculated, in a supercell of 96 atoms whose images lie 10.3 Å apart. There, at one mean-value k-point, away from Γ, VASP relaxed eleven defect structures with PBEsol, and then, with r²SCAN, the best at each charge that the defect held. A relaxation stops, often at its first step in the second functional, once it is predicted to gain under 4 meV more in the first or 8 meV in the second, and that gain is counted. One that runs out of steps may have up to 50 meV left. The size correction (after Kumagai and Oba) uses a static permittivity of 9.0 to 12.8 by axis. Of two sites it is on the one that is lowest at a charge of −1, by 0.43 eV in PBEsol. Its other charges were started only there, and on another site its levels may differ.", "The remaining notes are on the crystal's structure and ground state.", "The gap in r²SCAN is typically 20 to 30% too narrow, by our tests."], "caution": "Some of these results are doubtful; see the notes after them.", "structure": {"cell": {"a": 12.823, "b": 5.151, "c": 4.902}, "sites": [["Ba", "2a", 0, 0.1774, 0], ["Al", "4b", 0.1188, 0.6794, 0.4802], ["Al", "4b", 0.2495, 0.1781, 0.4708], ["O", "2a", 0, 0.7966, 0.3668], ["O", "4b", 0.1324, 0.735, 0.8288], ["O", "4b", 0.1365, 0.3515, 0.4076], ["O", "4b", 0.2232, 0.8641, 0.3259]], "relaxed_in": "r²SCAN", "starting_structure": "a calculated one from the Alexandria database"}, "values": {"host_band_gap_eV": 6.06, "stable_charges": [1, 0, -1], "transition_levels": [{"charges": "+1/0", "above_valence_band_eV": 0.95, "below_conduction_band_eV": 5.11}, {"charges": "0/-1", "above_valence_band_eV": 1.29, "below_conduction_band_eV": 4.77}], "formation_energy_with_fermi_level_at_valence_band_top_eV": {"+1": 1.55, "0": 2.5, "-1": 3.79}, "formation_energy_with_fermi_level_in_mid_gap_eV": 0.76, "growth_for_these_energies": {"favours_the_defect": "most", "chemical_potentials_from_elements_at_0_K_eV": {"Mg": -5.07, "Al": -6.66}, "in_equilibrium_with": ["the phases into which the crystal would decompose, in its place", "O₂ gas at 1000 K and 1 bar", "solid Ba₂Al₆O₁₁ (structure by analogy)", "solid Ba₇Al₆₄O₁₀₃ from the Materials Project", "solid MgAl₂O₄ from the Materials Project"]}, "unpaired_electrons": {"+1": 0, "0": 1, "-1": 0}, "capture_of_a_carrier": {"charge_before": 0, "captures": "electron", "zero_phonon_line_eV": 4.77, "relaxation_energy_eV": 1.24, "mean_phonon_energy_meV": 60, "huang_rhys_factor": null, "classical_barrier_to_nonradiative_capture_eV": 2.51, "emission_peak_if_radiative_eV": 3.53, "emission_width_at_300_K_eV": 0.71}}, "ground_state": {"method": "r²SCAN", "program": "our DFT code", "energy_above_hull_meV_per_atom": 38, "magnetic_order": "none"}, "notes_on_the_results": {"notes": ["Aligned by the mean electrostatic potential, HSE06's valence-band top lies 0.82 eV below r²SCAN's, and its conduction-band bottom 0.17 eV above r²SCAN's, whose gap is 5.07 eV with the supercell's settings. Unless it is said below, a deep level stays put while those edges move, so its depth changes by that edge's shift.", "At a charge of −1, it has 4 O at 1.89 to 1.96 Å, where Al had 4 O at 1.73 to 1.80 Å. At a charge of 0, with one unpaired electron and 62% of the atoms' spin on one O, it has 4 O at 1.88 to 1.97 Å, where Al had 4 O at 1.73 to 1.80 Å. At a charge of +1, it has 5 O at 1.88 to 2.20 Å, where Al had 4 O at 1.73 to 1.80 Å, and lies 0.5 Å off the site, and 3 O atoms have moved 1.0 to 1.2 Å off their sites, and two O have formed a bond of 1.52 Å.", "These energies put the crystal 38 meV per atom above its competing phases of other formulas, so it is taken as level with them, which narrows the chemical potentials' range or fixes them.", "At a charge of 0 the defect can capture an electron from the conduction-band bottom, which frees 4.77 eV. The atoms then move, by 5.5 amu^½ Å in mass-weighted distance, and give 1.24 eV to phonons, so the emission peaks at 3.53 eV. Of that relaxation, 0.45 eV is the correction for the cell's size, mostly for the ions' polarisation beyond it. The motion and its forces are only those within the cell. By the forces that set off that motion, the phonons' mean energy is 60 meV, and so the Huang–Rhys factor is 21. That makes the band 0.64 eV wide at half its height in the cold, and 0.71 eV at 300 K. The two states' parabolas cross 2.5 eV up, which is the classical barrier to capture without light. Any error in HSE06's gap passes into these energies. Stiff modes rule the phonons' mean energy, and far softer ones the atoms' motion, so that Huang–Rhys factor can't be trusted. In our tests in GaN, this method's emission peaks were 0.15 to 0.9 eV too low.", "O₂ is taken as no richer than at 1000 K and 1 bar, and all else is at 0 K. With the Fermi level less than 2.27 eV below the conduction-band bottom its energy is below zero, so it would form until it had pushed the Fermi level back.", "By this method, the last hole at a charge of +1 is bound hardly more deeply, if at all, than one that traps itself in the perfect crystal, which gains 1.15 eV with its self-interaction avoided. So it may belong or pass to the host, and that charge may not be stable. This Mg has no valence electron left to give once the defect's charge is −1, so at +1 the further holes are on the host's atoms. Only the nearest neighbours are listed, so longer bonds may be left out. HSE06 often makes so wide a gap too narrow, by a few tenths of an eV or, in the widest, by over 2 eV, so levels may lie further from one edge or both than is given, and one just inside the true gap may be missed. The edges' error also passes into the formation energies of charged states, and of those with a shallow or localised carrier.", "The remaining notes are on the crystal's structure and ground state.", "Another structure of this formula, one built by analogy with a form of SrAl₄O₇, in space group C2/c, lies 21 meV per atom below the crystal."]}, "run_times": {"this_property": ["Our DFT code, r²SCAN single point (24 atoms, 32 k-points): 23 s on 4 vCPUs (AMD EPYC).", "Our DFT code, HSE06 single point (24 atoms, 18 k-points): 61 s on 16 vCPUs (AMD EPYC).", "Our DFT code, r²SCAN single point with band energies (24 atoms, 64 k-points, bands at 4 k-points): 34 s on 4 vCPUs (AMD EPYC).", "Our DFT code, r²SCAN DFPT Γ-point phonons, permittivity and Born charges with their ground state (24 atoms, 32 k-points, further k-points of its own for the field's response): 64 s on 16 vCPUs (AMD EPYC).", "pydefect, finite-size charge corrections, 12 runs: 2 to 3 s each on 4 vCPUs, summing to 30 s.", "Its runs, timed or not, include those on the perfect crystal, and any on an element, but not those behind its hull of competing phases."]}}